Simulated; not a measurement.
{"formula": "Fe2Ni5Zn", "space_group": "I4/mmm", "property": "magnetic moments under pressure", "method": {"name": "r²SCAN, from cells of slightly less and more volume with the shape and atoms relaxed, at 0 K", "program": "dft", "known_error": "In our tests of r²SCAN on three strongly magnetic metals, the net moment's fall with pressure was within 12% of the measured one in two of them, but three times too small in YFe₂, and in 29 crystals whose d ln m/d ln V was 1 or more, another meta-GGA found no magnetic order in half, and typically differed by a factor of two in the rest."}, "notes": ["The remaining notes are on the crystal's structure and ground state.", "r²SCAN puts the magnetic metals Cr, Fe and Co too low in energy beside many of their compounds, so one that has been made can seem unstable, most of all where that element is among its competing phases.", "r²SCAN can give a metal moments that are too large, or that the real one lacks, and can choose the wrong order."], "values": {"log_moment_slope_with_log_volume": 0.77, "hydrostatic_bulk_modulus_GPa": 190}, "structure": {"cell": {"a": 3.565, "c": 13.975}, "sites": [["Fe", "4e", 0, 0, 0.2522], ["Ni", "2a", 0, 0, 0], ["Ni", "8g", 0, 0.5, 0.1251], ["Zn", "2b", 0, 0, 0.5]], "relaxed_in": "r²SCAN", "starting_structure": "a calculated one from the Alexandria database"}, "ground_state": {"method": "r²SCAN", "program": "dft", "energy_above_hull_meV_per_atom": 55, "magnetic_order": "ferromagnetic"}, "notes_on_the_results": {"notes": ["With 2% less and more volume (steps of 0.02 in ln V), and the shape and atoms relaxed, in the same magnetic order, the pressure changes by +3.97 and −3.64 GPa, which is a bulk modulus of 190 GPa. Each 1% of volume changes a by 0.36% and c by 0.29%.", "The integral of the spin density's size, which is 1.24 μB per atom, changes by −1.62% when squeezed and by +1.46% when stretched, so d ln m/d ln V is 0.77. The net moment changes by −0.122 and +0.104 μB per formula unit."]}, "run_times": {"this_property": ["r²SCAN relaxation in a fixed cell, 5 runs (8 atoms, 1,125 k-points, spin-polarised): from 14 s (1 step) to 21 s (3 steps) on 16 vCPUs (AMD EPYC), summing to 91 s."]}}